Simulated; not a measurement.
{"formula": "WAl12", "space_group": "Im-3", "property": "core-level binding energy in X-ray photoemission", "of": {"line": "Al 2p3/2"}, "method": {"name": "HSE06 without the valence electrons' spin–orbit coupling, with a core electron lifted to the Fermi level on one atom in a supercell of 52 atoms, and the valence electrons relaxed (ΔSCF)", "program": "dft", "known_error": "In our tests without moments, this calculation in HSE06 missed 25 measured lines of B to Ti by 0.45 eV on average, mostly on the low side."}, "notes": ["The energies are the calculation's own, with no measured line to set their scale. In the supercell, the DFT code's search for a lower state of the electrons was off. Satellites, vibrations and surfaces are left out."], "structure": {"cell": {"a": 7.539}, "sites": [["W", "2a", 0, 0, 0], ["Al", "24g", 0, 0.1869, 0.3075]], "relaxed_in": "r²SCAN", "starting_structure": "a calculated one from the Materials Project"}, "values": {"binding_energy_from_the_fermi_level_eV": 72.4, "counted_from": "the Fermi level"}, "ground_state": {"method": "r²SCAN", "program": "dft", "energy_above_hull_meV_per_atom": 17, "magnetic_order": "none"}, "notes_on_the_results": {"notes": ["The same calculation in plain r²SCAN gives 73.95 eV. Part of that difference is the core's own, and alike in all of the element's crystals."]}, "run_times": {"this_property": ["HSE06 single point (13 atoms, 108 k-points): 20 s on 16 vCPUs (AMD EPYC).", "HSE06 ΔSCF core-level binding energy from a ground state and a spin-polarised core-hole run (52 atoms, 3×3×3 k-mesh): 14 min on 32 vCPUs (Intel Xeon).", "r²SCAN single point (13 atoms, 108 k-points): 5 s on 4 vCPUs (AMD EPYC).", "r²SCAN ΔSCF core-level binding energy from a ground state and a spin-polarised core-hole run (52 atoms, 3×3×3 k-mesh): 40 s on 16 vCPUs (AMD EPYC).", "Together these used 7.9 vCPU-hours."]}}